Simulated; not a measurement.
{"material": "R-3m Pt₃Te₄(0001) on I4/mcm Fe₂B(101)", "family": "joints between two conductors", "design": {"substrate": "Fe2B", "film": "Pt3Te4", "fit": 1}, "method": "One abrupt interface between two stoichiometric slabs in vacuum, at 0 K, with the film strained to the substrate. Indices are on the axes of each space group's standard setting. Each crystal was relaxed beforehand in r²SCAN+rVV10 in VASP. The learned potential PET-MAD ranked its faces and endings, and with D3 chose the arrangement, and but for magnetic metals and some other magnets set the film's thinning and inner displacements and each slab's far face, which DFT holds as they are. r²SCAN+rVV10 in our DFT code (PAW, 480 eV, dipole correction) relaxed up to 6 Å on each side of the interface, and the same atoms of each slab alone, for up to three pairs of endings. The values are those of the pair with the highest work of separation less the cost of its two cuts, which is the potential's less what the bare slabs gain in DFT.", "check_against_measurements": {"summary": "The works were compared with published values for 30 pairs. The 6 pairs of solid elements, whose values rest on estimated surface energies, were 0.27 J/m² off (root mean square), but the 24 of a metal on a carbide, nitride or boride, mostly measured as liquid drops and then raised by 28% (the median by which the solid metals' calculated surface energies exceed their liquids' measured surface tensions), were 1.3 J/m² too high on average, and their differences hardly beat predicting none (1.15 against 1.26 J/m²). The work functions of 41 faces, nearly all of elements, were 0.31 eV off, and 0.11 eV too low on average. Works between other compounds, and the distance, are unchecked. About a fifth of the library was added after this comparison: most of its magnets, ordered alloys and semimetals, every crystal of over 24 atoms, and those with Pr, Nd or a noble gas.", "properties": {"work of separation": {"bar": "missed, with an error in a change of 1.18 J/m², against a bar of 0.45 and 1.44 for predicting no change", "least_change_taken_as_resolved": "1.45 J/m²"}, "contact potential": {"bar": "missed, with an error in a change of 0.41 eV, against a bar of 0.30 and 0.82 for predicting no change", "least_change_taken_as_resolved": "0.45 eV"}}}, "warnings": ["Nothing tests how far the two crystals would react in time, or whether this interface could be grown. Other faces, endings or oxygen contents can give very different values."], "substrate": {"formula": "Fe2B", "space_group": "I4/mcm", "lattice_lengths_A": [5.081, 5.081, 4.226], "face": "(101)", "cells_in_the_ending": 1, "outer_planes_before_relaxing": "FeB, Fe at 0.5 Å, FeB at 1.8 Å, Fe at 2.2 Å", "on_the_relaxed_bare_face": "each element's outermost atom lies at a depth of 0.0 Å for Fe and 0.4 Å for B", "bare_work_function_eV": 4.23}, "film": {"formula": "Pt3Te4", "space_group": "R-3m", "lattice_lengths_A": [3.997, 3.997, 36.232], "face": "(0001)", "cells_in_the_ending": 1, "outer_planes_before_relaxing": "Te, Pt at 1.2 Å, Pt at 2.7 Å", "on_the_relaxed_bare_face": "each element's outermost atom lies at a depth of 0.0 Å for Te and 1.2 Å for Pt", "note": "The lattice lengths are the unstrained crystal's, and the bare levels the strained film's.", "bare_work_function_eV": 4.76}, "fit": "6 cells of Pt₃Te₄(0001) on 5 of Fe₂B(101), with [1-210] along [1-3-1], in 83.9 Å² and 147 atoms; the film is strained by +4.6% and −3.4% in the plane and −0.1% along its normal", "values": {"work_of_separation_J_per_m2": 1.45, "shortest_distance_across_A": 2.52, "contact_potential_eV": 0.53}, "standard_errors": {"work_of_separation_J_per_m2": 0.08, "contact_potential_eV": 0.05}, "definitions": {"work_of_separation_J_per_m2": "The energy to part the interface into two relaxed slabs, with the film still strained.", "shortest_distance_across_A": "The shortest distance between an atom of the substrate and one of the film.", "contact_potential_eV": "The film's work function less the substrate's, on the bare faces that join.", "standard_errors": "Rough allowances for tied endings, a field in a slab, charge in r²SCAN's bands or a semimetal's gap on the k-mesh. They aren't statistical, and leave out the method's own error."}, "search": ["the learned potential PET-MAD, with D3's dispersion, relaxed 32 placings of 2 pairs of endings, and has a work of separation of 2.02 J/m² for this one", "Fe₂B ends, before relaxing and in one cell of its face, in FeB, Fe at 0.5 Å, FeB at 1.8 Å, Fe at 2.2 Å", "Pt₃Te₄ ends, before relaxing and in one cell of its face, in Te, Pt at 1.2 Å, Pt at 2.7 Å", "the potential has no spin, and was given Cr in place of Fe", "in the search, ferromagnetic Fe₂B kept its bulk's structure throughout"], "other_endings": ["in the same DFT with Pt₃Te₄ ending in Te, Pt at 1.4 Å, Te at 2.8 Å, which ranks 0.17 J/m² behind: contact potential +0.42 eV and work of separation 1.29 J/m², with a bare work function of 4.65 eV for Pt₃Te₄ and Te–B nearest across (its joined cell's furthest atom, of Te, moved 1.04 Å)", "another pair of endings ties with the first, in this ranking or in the potential's alone, so its values could have come first"], "bonding": "shortest distance across 2.52 Å (Te–Fe, the film's atom first); contacts within 1.17 times their covalent radii and 0.7 Å of both atoms' shortest: Te–Fe 17.9 per nm² at 2.52–3.16 Å, Te–B 1.2 per nm² at 2.54 Å", "structure": {"cell_A": [[-7.265, 4.028, 0.0], [-6.31, -8.056, 0.0], [0.0, 0.0, 35.84]], "symbols": "Fe B Fe Fe B Fe Fe B Fe Fe B Fe Fe B Fe Fe B Fe Fe B Fe Fe B Fe Fe B Fe Fe B Fe Fe B Fe Fe B Fe Fe B Fe Fe B Fe Fe B Fe Fe B Fe Fe B Fe Fe B Fe Fe B Fe Fe B Fe Fe B Fe Fe B Fe Fe B Fe Fe B Fe Fe B Fe Fe B Fe Fe B Fe Fe B Fe Fe B Fe Fe B Fe Fe B Fe Fe B Fe Fe B Fe Fe B Fe Fe B Fe Te Pt Te Te Pt Pt Te Te Pt Te Te Pt Pt Te Te Pt Te Te Pt Pt Te Te Pt Te Te Pt Pt Te Te Pt Te Te Pt Pt Te Te Pt Te Te Pt Pt Te", "substrate_atoms": 105, "positions_from_the_learned_potential_A": [[-7.66, -0.55, 7.06], [-7.68, -2.7, 7.33], [-5.6, -2.17, 7.6], [-5.6, -0.03, 8.68], [-8.76, -3.53, 8.95], [-7.71, -1.65, 9.22], [-5.64, -2.2, 10.31], [-4.59, -0.32, 10.58], [-7.74, -3.82, 10.85], [-7.74, -1.68, 11.93], [-5.66, -1.15, 12.2], [-5.68, -3.3, 12.47], [-7.78, -3.85, 13.56], [-6.73, -1.97, 13.83], [-4.65, -1.44, 14.1], [-5.72, -3.32, 15.18], [-7.8, -2.79, 15.45], [-6.75, -0.92, 15.72], [-4.68, -1.47, 16.81], [-8.87, -3.62, 17.08], [-6.79, -3.08, 17.35], [-6.59, 3.48, 7.06], [-6.61, 1.32, 7.33], [-4.53, 1.86, 7.6], [-10.84, -4.06, 8.68], [-7.68, 0.5, 8.95], [-6.63, 2.38, 9.22], [-4.57, 1.83, 10.31], [-9.83, -4.35, 10.58], [-6.67, 0.21, 10.85], [-6.67, 2.35, 11.93], [-10.9, -5.17, 12.2], [-4.61, 0.73, 12.47], [-6.71, 0.18, 13.56], [-5.66, 2.06, 13.83], [-9.88, -5.47, 14.1], [-4.65, 0.7, 15.18], [-6.73, 1.24, 15.45], [-5.68, 3.11, 15.72], [-9.92, -5.49, 16.81], [-7.8, 0.41, 17.08], [-5.72, 0.94, 17.35], [-3.49, -0.55, 7.06], [-3.52, -2.7, 7.33], [-8.7, 1.86, 7.6], [-1.43, -0.03, 8.68], [-4.59, -3.53, 8.95], [-3.54, -1.65, 9.22], [-8.73, 1.83, 10.31], [-0.42, -0.32, 10.58], [-3.57, -3.82, 10.85], [-3.57, -1.68, 11.93], [-1.49, -1.15, 12.2], [-8.78, 0.73, 12.47], [-3.61, -3.85, 13.56], [-2.56, -1.97, 13.83], [-7.74, 2.59, 14.1], [-8.81, 0.7, 15.18], [-3.63, -2.79, 15.45], [-2.58, -0.92, 15.72], [-7.78, 2.56, 16.81], [-4.7, -3.62, 17.08], [-2.62, -3.08, 17.35], [-8.73, -4.58, 7.06], [-2.44, 1.32, 7.33], [-6.67, -6.2, 7.6], [-6.67, -4.06, 8.68], [-3.52, 0.5, 8.95], [-8.78, -5.68, 9.22], [-6.71, -6.23, 10.31], [-5.66, -4.35, 10.58], [-2.5, 0.21, 10.85], [-8.81, -5.71, 11.93], [-6.73, -5.17, 12.2], [-6.75, -7.32, 12.47], [-2.54, 0.18, 13.56], [-7.8, -6.0, 13.83], [-5.72, -5.47, 14.1], [-6.79, -7.35, 15.18], [-2.56, 1.24, 15.45], [-7.82, -4.94, 15.72], [-5.75, -5.49, 16.81], [-3.63, 0.41, 17.08], [-7.86, -7.11, 17.35], [-4.57, -4.58, 7.06], [-11.85, -2.7, 7.33], [-9.77, -2.17, 7.6], [-9.77, -0.03, 8.68], [-12.92, -3.53, 8.95], [-4.61, -5.68, 9.22], [-9.8, -2.2, 10.31], [-8.76, -0.32, 10.58], [-11.91, -3.82, 10.85], [-4.65, -5.71, 11.93], [-9.83, -1.15, 12.2], [-9.85, -3.3, 12.47], [-11.95, -3.85, 13.56], [-10.9, -1.97, 13.83], [-8.81, -1.44, 14.1], [-9.88, -3.32, 15.18], [-11.97, -2.79, 15.45], [-10.92, -0.92, 15.72], [-8.85, -1.47, 16.81], [-13.04, -3.62, 17.08], [-10.96, -3.08, 17.35], [-9.47, -4.86, 28.78], [-11.79, -4.8, 27.39], [-10.81, -2.73, 26.01], [-9.52, -4.63, 23.3], [-11.85, -4.54, 22.12], [-4.26, 1.53, 20.82], [-9.58, -4.68, 19.31], [-6.15, -2.85, 28.78], [-8.48, -2.79, 27.39], [-7.49, -0.72, 26.01], [-6.25, -2.7, 23.26], [-8.58, -2.56, 22.05], [-7.22, -4.38, 20.51], [-6.05, -2.16, 19.52], [-2.84, -0.83, 28.78], [-5.17, -0.77, 27.39], [-4.18, 1.3, 26.01], [-2.83, -0.53, 23.26], [-5.17, -0.58, 22.16], [-3.79, -2.47, 20.69], [-2.52, -0.95, 18.8], [-5.84, -6.87, 28.78], [-8.16, -6.81, 27.39], [-7.18, -4.75, 26.01], [-5.85, -6.61, 23.24], [-8.18, -6.51, 22.01], [-0.58, -0.42, 20.68], [-5.98, -6.34, 19.26], [-9.79, -0.83, 28.78], [-4.85, -4.8, 27.39], [-3.86, -2.73, 26.01], [-9.85, -0.58, 23.23], [-4.88, -4.56, 21.96], [-10.89, -2.61, 20.48], [-9.66, -0.67, 19.3], [-6.47, 1.18, 28.78], [-8.8, 1.24, 27.39], [-7.81, 3.31, 26.01], [-6.48, 1.36, 23.38], [-8.81, 1.54, 22.13], [-7.53, -0.44, 20.79], [-6.54, 1.65, 19.58]], "relaxed_positions_A": [[-7.66, -0.55, 7.06], [-7.68, -2.7, 7.33], [-5.6, -2.17, 7.6], [-5.6, -0.03, 8.68], [-8.76, -3.53, 8.95], [-7.71, -1.65, 9.22], [-5.64, -2.2, 10.31], [-4.59, -0.32, 10.58], [-7.74, -3.82, 10.85], [-7.74, -1.68, 11.93], [-5.66, -1.15, 12.2], [-5.67, -3.3, 12.46], [-7.78, -3.83, 13.55], [-6.7, -1.93, 13.78], [-4.63, -1.43, 14.11], [-5.75, -3.32, 15.11], [-7.84, -2.78, 15.45], [-6.74, -0.93, 15.72], [-4.67, -1.48, 16.9], [-8.77, -3.52, 16.89], [-6.71, -3.07, 17.24], [-6.59, 3.48, 7.06], [-6.61, 1.32, 7.33], [-4.53, 1.86, 7.6], [-10.84, -4.06, 8.68], [-7.68, 0.5, 8.95], [-6.63, 2.38, 9.22], [-4.57, 1.83, 10.31], [-9.83, -4.35, 10.58], [-6.67, 0.21, 10.85], [-6.67, 2.35, 11.93], [-10.9, -5.17, 12.2], [-4.6, 0.73, 12.47], [-6.71, 0.2, 13.55], [-5.63, 2.08, 13.8], [-9.87, -5.45, 14.12], [-4.67, 0.71, 15.14], [-6.78, 1.23, 15.45], [-5.66, 3.07, 15.76], [-9.86, -5.45, 16.9], [-7.77, 0.46, 16.84], [-5.68, 0.9, 17.27], [-3.49, -0.55, 7.06], [-3.52, -2.7, 7.33], [-8.7, 1.86, 7.6], [-1.43, -0.03, 8.68], [-4.59, -3.53, 8.95], [-3.54, -1.65, 9.22], [-8.73, 1.83, 10.31], [-0.42, -0.32, 10.58], [-3.57, -3.82, 10.85], [-3.57, -1.68, 11.93], [-1.49, -1.15, 12.2], [-8.77, 0.73, 12.46], [-3.61, -3.83, 13.55], [-2.53, -1.93, 13.77], [-7.72, 2.6, 14.1], [-8.86, 0.72, 15.11], [-3.68, -2.81, 15.47], [-2.57, -0.93, 15.71], [-7.76, 2.55, 16.93], [-4.66, -3.59, 16.86], [-2.57, -3.09, 17.27], [-8.73, -4.58, 7.06], [-2.44, 1.32, 7.33], [-6.67, -6.2, 7.6], [-6.67, -4.06, 8.68], [-3.52, 0.5, 8.95], [-8.78, -5.68, 9.22], [-6.71, -6.23, 10.31], [-5.66, -4.35, 10.58], [-2.5, 0.21, 10.85], [-8.81, -5.71, 11.93], [-6.73, -5.17, 12.2], [-6.74, -7.33, 12.47], [-2.53, 0.21, 13.57], [-7.76, -5.96, 13.78], [-5.69, -5.48, 14.11], [-6.84, -7.34, 15.14], [-2.61, 1.24, 15.52], [-7.8, -4.95, 15.73], [-5.72, -5.5, 16.87], [-3.59, 0.52, 16.95], [-7.76, -7.07, 17.33], [-4.57, -4.58, 7.06], [-11.85, -2.7, 7.33], [-9.77, -2.17, 7.6], [-9.77, -0.03, 8.68], [-12.92, -3.53, 8.95], [-4.61, -5.68, 9.22], [-9.8, -2.2, 10.31], [-8.76, -0.32, 10.58], [-11.91, -3.82, 10.85], [-4.65, -5.71, 11.93], [-9.83, -1.15, 12.2], [-9.84, -3.3, 12.47], [-11.94, -3.83, 13.57], [-10.86, -1.94, 13.79], [-8.8, -1.44, 14.1], [-9.93, -3.31, 15.18], [-12.0, -2.81, 15.51], [-10.89, -0.95, 15.73], [-8.83, -1.45, 16.9], [-12.99, -3.59, 16.85], [-10.89, -3.07, 17.42], [-9.44, -4.88, 28.79], [-11.77, -4.82, 27.4], [-10.78, -2.75, 26.02], [-9.51, -4.67, 23.34], [-11.83, -4.58, 22.13], [-4.2, 1.48, 20.82], [-9.51, -4.65, 19.43], [-6.13, -2.86, 28.79], [-8.45, -2.81, 27.4], [-7.47, -0.74, 26.02], [-6.23, -2.72, 23.32], [-8.57, -2.56, 22.12], [-7.2, -4.46, 20.71], [-6.14, -2.32, 19.58], [-2.81, -0.85, 28.79], [-5.14, -0.79, 27.4], [-4.15, 1.28, 26.02], [-2.85, -0.61, 23.26], [-5.18, -0.59, 22.17], [-3.82, -2.55, 20.7], [-2.6, -0.91, 18.8], [-5.81, -6.89, 28.79], [-8.13, -6.83, 27.4], [-7.15, -4.76, 26.02], [-5.82, -6.69, 23.3], [-8.16, -6.59, 22.1], [-0.57, -0.48, 20.64], [-5.98, -6.33, 19.37], [-9.76, -0.85, 28.79], [-4.82, -4.82, 27.4], [-3.83, -2.75, 26.02], [-9.82, -0.61, 23.32], [-4.85, -4.62, 22.07], [-10.85, -2.62, 20.53], [-9.75, -0.52, 19.44], [-6.44, 1.16, 28.79], [-8.77, 1.22, 27.4], [-7.78, 3.29, 26.02], [-6.48, 1.34, 23.37], [-8.8, 1.49, 22.14], [-7.53, -0.48, 20.77], [-6.47, 1.58, 19.59]], "largest_force_eV_per_A": 0.067}, "run_times": ["structure search with the learned potential PET-MAD and D3 (147 atoms): 345 s on 16 vCPUs (AMD EPYC).", "r²SCAN+rVV10 relaxation of a slab in our DFT code, 5 runs (42 to 147 atoms): 48 to 2,286 s each on 16 vCPUs (Intel Xeon).", "r²SCAN+rVV10 single point of a slab in our DFT code, 2 runs (147 atoms): 410 to 594 s each on 60 vCPUs (Intel Xeon).", "r²SCAN+rVV10 single point of a slab in our DFT code, 3 runs (42 to 105 atoms): 52 to 281 s each on 16 vCPUs (Intel Xeon)."]}